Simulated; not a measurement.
{"formula": "ZrCu8In3", "space_group": "P3m1", "property": "relaxed structure and formation energy", "method": {"name": "r²SCAN", "program": "dft", "known_error": "On alloys and other crystals with few anions or none in our tests, it missed measured formation enthalpies by 0.05 eV per atom and volumes by 1.5% on average. Its competing phases and elements may have used any of our builds. Put on one zero, their energies agreed within 0.13 meV per atom in nine of ten, but about one magnetic run in fifty ended in another state."}, "notes": ["A learned potential took the relaxation's first steps, and DFT finished it. No distortion of lower symmetry was looked for, except any that an order of spins or orbitals brings, so the crystal may be unstable against one.", "The hull is built from a list of measured and predicted phases of these elements, in the same method. Most of those were relaxed by a learned potential and then loosely by DFT, which in a few left the potential's cell as it was.", "In our tests the cohesive energies of 22 transition metals missed by 0.4 eV per atom on average, and a compound carries its elements' errors in proportion.", "The states at the Fermi level are averaged over about 0.1 eV.", "A label such as Cu1 counts that element's sites, in the structure's order.", "The formation energy is relative to ω-Zr (lower in r²SCAN than its usual form), fcc Cu and tetragonal In."], "structure": {"cell": {"a": 4.975, "c": 8.198}, "sites": [["Zr", "1a", 0, 0, 0], ["Cu", "1b", "1/3", "2/3", 0.0712], ["Cu", "1b", "1/3", "2/3", 0.5656], ["Cu", "3d", 0.1642, 0.8358, 0.3184], ["Cu", "3d", 0.5007, 0.4993, 0.8185], ["In", "1a", 0, 0, 0.6324], ["In", "1c", "2/3", "1/3", 0.13], ["In", "1c", "2/3", "1/3", 0.5061]], "relaxed_in": "r²SCAN", "before_relaxation": {"source": "a calculated one from the Alexandria database", "space_group": "P3m1", "cell": {"a": 5.016, "c": 8.389}, "sites": [["Zr", "1a", 0, 0, 0], ["Cu", "1b", "1/3", "2/3", 0.0691], ["Cu", "1b", "1/3", "2/3", 0.563], ["Cu", "3d", 0.1642, 0.8358, 0.3151], ["Cu", "3d", 0.5005, 0.4995, 0.8178], ["In", "1a", 0, 0, 0.6352], ["In", "1c", "2/3", "1/3", 0.1275], ["In", "1c", "2/3", "1/3", 0.5033]]}}, "values": {"formation_energy_eV_per_atom": -0.099, "energy_above_hull_meV_per_atom": 21, "cohesive_energy_eV_per_atom": 3.77, "band_gap_eV": 0.0, "states_at_fermi_level_per_eV_per_atom": 0.32, "unenhanced_sommerfeld_coefficient_mJ_per_K2_per_mol_of_atoms": 0.76, "density_g_per_cm3": 8.92, "volume_Å3_per_atom": 14.65, "magnetic_order": "none", "dimensions_of_bonding": 3, "is_polar": true, "nearest_neighbours_Å": {"Cu–Cu": 2.45, "Zr–Cu": 2.9, "Cu–In": 2.91}, "neighbours": {"Zr": "12 Cu (6 at 2.90, 3 at 2.93 and 3 at 2.97 Å) and 4 In (1 at 3.01 and 3 at 3.06 Å)", "Cu1": "6 Cu (3 at 2.50 and 3 at 2.52 Å), 3 In at 2.91 Å and 3 Zr at 2.93 Å [icosahedron]", "Cu2": "6 Cu (3 at 2.50 and 3 at 2.53 Å) and 6 In (3 at 2.91 and 3 at 2.92 Å) [icosahedron]", "Cu3": "6 Cu (2 at 2.45, 2 at 2.50 and 2 at 2.53 Å), 5 In (4 at 2.93 and 1 at 2.94 Å) and 1 Zr at 2.97 Å [icosahedron]", "Cu4": "6 Cu at 2.48 to 2.53 Å, 2 Zr at 2.90 Å and 4 In (2 at 2.92 and 2 at 2.93 Å) [icosahedron]", "In1": "12 Cu (9 at 2.92 and 3 at 2.94 Å), 1 Zr at 3.01 Å and 3 In at 3.05 Å", "In2": "12 Cu (3 at 2.91 and 9 at 2.93 Å), 3 Zr at 3.06 Å and 1 In at 3.08 Å", "In3": "12 Cu (3 at 2.91 and 9 at 2.93 Å) and 4 In (3 at 3.05 and 1 at 3.08 Å)"}, "lowest_mixture_of_other_formulas": [{"formula": "Cu", "share_of_atoms": 0.528}, {"formula": "Zr2CuIn5", "space_group": "P4_2/mnm", "share_of_atoms": 0.333, "formation_energy_eV_per_atom": -0.335, "structure_is_by_analogy": true}, {"formula": "Cu7In3", "space_group": "P-1", "share_of_atoms": 0.139, "formation_energy_eV_per_atom": -0.038, "structure_is_from": "the Materials Project"}], "energy_above_that_mixture_meV_per_atom": 17}, "notes_on_the_results": {"notes": ["The crystal lies 21 meV per atom above another structure of this formula, one from Alexandria in space group R3m. That structure has a formation energy of −0.121 eV per atom and 14.6 Å³ per atom, and is listed with 12 atoms in its primitive cell. On its own mesh of k-points, that structure's gap is zero in r²SCAN.", "No lower state came from starting with parallel or opposed spins."]}, "run_times": {"relaxation_and_ground_state": ["The learned potential PET-MAD, first guess at the structure, which DFT may not use (12 atoms): 11 s on 4 vCPUs (Intel Xeon).", "r²SCAN single point, 7 runs (12 atoms): from 14 s (75 k-points, spin-polarised) to 50 s (600 k-points) on 4 vCPUs (Intel Xeon), summing to 3.2 min.", "r²SCAN single point, 3 runs (24 atoms, spin-polarised, light settings): from 22 s to 78 s (both of those: 144 k-points) on 16 vCPUs (Intel Xeon), summing to 2.5 min.", "r²SCAN relaxation (12 atoms, 288 k-points, 5 steps): 7 s on 16 vCPUs (AMD EPYC).", "r²SCAN single point with band energies (12 atoms, 288 k-points, bands at 173 k-points): 25 s on 16 vCPUs (Intel Xeon).", "Together these used 62 vCPU-minutes."]}}